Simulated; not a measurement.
{"material": "amorphous Ga₀.₇Al₀.₃O₀.₉₁N₀.₃₉ on GaN", "family": "amorphous insulators on GaN and silicon carbide", "design": {"channel": "GaN", "host": "Ga", "guest": "Al", "share": 0.3, "nitrogen": 0.3}, "what": "one periodic stack of amorphous Ga₀.₇Al₀.₃O₀.₉₁N₀.₃₉ and GaN(0001), with two interfaces", "formula": "Al18Ga162H18N146O60", "method": "Quenched from the melt with the learned potential PET-MAD, and partly relaxed in r²SCAN with the channel's inner planes held. The barriers use this stack's line-up, HSE06 edges for the channel, and dielectric-dependent PBE0 edges for the vibrating glass. The channel is two mirrored halves, whose backs are capped with hydrogen and face each other across a gap.", "check_against_measurements": {"summary": "Barriers for holes were compared with 18 photoemission values from three groups, mostly of simple oxides on GaN. A change of insulator within one group's values was 0.63 eV off, against 1.03 eV for predicting no change, but among the metal oxides alone it was hardly better than predicting no change. Barriers for electrons failed the same check (1.6 eV off, no better than no change), and oxynitrides, the interface's own dipole and the other properties are unchecked.", "properties": {"barrier for holes": {"bar": "missed, with an error in a change of 0.63 eV, where 0.5 was allowed and predicting no change gives 1.03", "least_change_taken_as_resolved": "0.65 eV"}}, "failed": {"barrier for electrons": "an error in a change of 1.63 eV, against a bar of 0.50 and 1.60 for predicting no change"}}, "known_limit": "Against 12 measured cases on GaN and SiC, ten of this method's conduction edges were within about 0.8 eV, as often high as low. MgO's was about 3 eV too low, and that of an oxide of Al and Ti 1.5 eV too high. So a change in the barrier for electrons between insulators was no better than predicting none.", "caveats": ["By our own rule, a cell is partly crystallised if its cations' strongest Bragg peak is over half a perfect crystal's. Glassy ones have 0.15 to 0.4 of it, and some lie between.", "The hybrid's gaps of these glasses can miss those of real films by about 2 eV either way. Silica's is 9.9 eV against a measured 8.9 (Afanas'ev and Stesmans, 2000), and MgO's barriers on GaN are 2.3 eV for holes and 0.1 for electrons, against a measured 1.2 and 2.8 (Supardan and colleagues, 2019)."], "against_photoemission": "This very pair wasn't compared. In the check's Ga₂O₃ on GaN, the insulator's conduction edge over the channel's valence edge is 0.38 eV below one group's measured value, and the barrier for holes is within 0.1 eV of one group's measured value. Nitrogen moves the valence edge, and this design may miss by another amount.", "quench_ps": 13.8, "partly_crystallised": false, "strongest_bragg_peak_of_the_cations": 0.345, "barriers_ev": {"electrons": 0.868, "holes": 0.009}, "r2scan_gap_at_one_k_point_ev": 0.79, "largest_force_left_ev_angstrom": 0.077, "structure_from_learned_potential": {"lattice_angstrom": [[9.567, 5.524, 0.0], [-9.567, 5.524, 0.0], [0.0, 0.0, 47.674]], "sites_fractional": [["Ga", 0.006, 0.5013, 0.5867], ["Ga", 0.1657, 0.8309, 0.59], ["Ga", 0.9994, 0.0016, 0.5906], ["Ga", 0.1644, 0.3322, 0.5868], ["Ga", 0.3399, 0.6714, 0.5865], ["Ga", 0.3351, 0.1639, 0.5881], ["Ga", 0.4985, 0.4961, 0.588], ["Ga", 0.6673, 0.8331, 0.5869], ["Ga", 0.5036, 0.9987, 0.5891], ["Ga", 0.6726, 0.3338, 0.5882], ["Ga", 0.8351, 0.6653, 0.5929], ["Ga", 0.8371, 0.1673, 0.5899], ["N", 0.17, 0.6692, 0.5745], ["N", 0.334, 0.997, 0.5758], ["N", 0.1682, 0.165, 0.5759], ["N", 0.3342, 0.4991, 0.5743], ["N", 0.5039, 0.8368, 0.5734], ["N", 0.5034, 0.3312, 0.5757], ["N", 0.6681, 0.663, 0.5766], ["N", 0.8362, 0.0016, 0.5751], ["N", 0.6692, 0.1661, 0.5755], ["N", 0.8367, 0.5023, 0.5757], ["N", 0.9994, 0.8337, 0.5768], ["N", 0.9983, 0.3318, 0.5741], ["Ga", 0.1671, 0.6676, 0.5338], ["Ga", 0.3333, 0.9988, 0.5345], ["Ga", 0.1662, 0.1656, 0.5343], ["Ga", 0.3335, 0.5, 0.5336], ["Ga", 0.5006, 0.8343, 0.5333], ["Ga", 0.5006, 0.3329, 0.5341], ["Ga", 0.6677, 0.6661, 0.5348], ["Ga", 0.8344, 0.0009, 0.5343], ["Ga", 0.6672, 0.1662, 0.5344], ["Ga", 0.8337, 0.5011, 0.5345], ["Ga", 0.9995, 0.8331, 0.5353], ["Ga", 0.999, 0.3326, 0.5336], ["N", 0.0, 0.5, 0.5206], ["N", 0.1667, 0.8333, 0.5206], ["N", 0.0, 0.0, 0.5206], ["N", 0.1667, 0.3333, 0.5206], ["N", 0.3333, 0.6667, 0.5206], ["N", 0.3333, 0.1667, 0.5206], ["N", 0.5, 0.5, 0.5206], ["N", 0.6667, 0.8333, 0.5206], ["N", 0.5, 0.0, 0.5206], ["N", 0.6667, 0.3333, 0.5206], ["N", 0.8333, 0.6667, 0.5206], ["N", 0.8333, 0.1667, 0.5206], ["Ga", 0.0, 0.5, 0.4796], ["Ga", 0.1667, 0.8333, 0.4796], ["Ga", 0.0, 0.0, 0.4796], ["Ga", 0.1667, 0.3333, 0.4796], ["Ga", 0.3333, 0.6667, 0.4796], ["Ga", 0.3333, 0.1667, 0.4796], ["Ga", 0.5, 0.5, 0.4796], ["Ga", 0.6667, 0.8333, 0.4796], ["Ga", 0.5, 0.0, 0.4796], ["Ga", 0.6667, 0.3333, 0.4796], ["Ga", 0.8333, 0.6667, 0.4796], ["Ga", 0.8333, 0.1667, 0.4796], ["N", 0.1667, 0.6667, 0.4661], ["N", 0.3333, 1.0, 0.4661], ["N", 0.1667, 0.1667, 0.4661], ["N", 0.3333, 0.5, 0.4661], ["N", 0.5, 0.8333, 0.4661], ["N", 0.5, 0.3333, 0.4661], ["N", 0.6667, 0.6667, 0.4661], ["N", 0.8333, 1.0, 0.4661], ["N", 0.6667, 0.1667, 0.4661], ["N", 0.8333, 0.5, 0.4661], ["N", 0.0, 0.8333, 0.4661], ["N", 1.0, 0.3333, 0.4661], ["Ga", 0.1667, 0.6667, 0.4251], ["Ga", 0.3333, 1.0, 0.4251], ["Ga", 0.1667, 0.1667, 0.4251], ["Ga", 0.3333, 0.5, 0.4251], ["Ga", 0.5, 0.8333, 0.4251], ["Ga", 0.5, 0.3333, 0.4251], ["Ga", 0.6667, 0.6667, 0.4251], ["Ga", 0.8333, 1.0, 0.4251], ["Ga", 0.6667, 0.1667, 0.4251], ["Ga", 0.8333, 0.5, 0.4251], ["Ga", 0.0, 0.8333, 0.4251], ["Ga", 1.0, 0.3333, 0.4251], ["N", 0.0, 0.5, 0.4117], ["N", 0.1667, 0.8333, 0.4117], ["N", 0.0, 0.0, 0.4117], ["N", 0.1667, 0.3333, 0.4117], ["N", 0.3333, 0.6667, 0.4117], ["N", 0.3333, 0.1667, 0.4117], ["N", 0.5, 0.5, 0.4117], ["N", 0.6667, 0.8333, 0.4117], ["N", 0.5, 0.0, 0.4117], ["N", 0.6667, 0.3333, 0.4117], ["N", 0.8333, 0.6667, 0.4117], ["N", 0.8333, 0.1667, 0.4117], ["Ga", 0.0, 0.5, 0.3706], ["Ga", 0.1667, 0.8333, 0.3706], ["Ga", 0.0, 0.0, 0.3706], ["Ga", 0.1667, 0.3333, 0.3706], ["Ga", 0.3333, 0.6667, 0.3706], ["Ga", 0.3333, 0.1667, 0.3706], ["Ga", 0.5, 0.5, 0.3706], ["Ga", 0.6667, 0.8333, 0.3706], ["Ga", 0.5, 0.0, 0.3706], ["Ga", 0.6667, 0.3333, 0.3706], ["Ga", 0.8333, 0.6667, 0.3706], ["Ga", 0.8333, 0.1667, 0.3706], ["N", 0.1667, 0.6667, 0.3572], ["N", 0.3333, 1.0, 0.3572], ["N", 0.1667, 0.1667, 0.3572], ["N", 0.3333, 0.5, 0.3572], ["N", 0.5, 0.8333, 0.3572], ["N", 0.5, 0.3333, 0.3572], ["N", 0.6667, 0.6667, 0.3572], ["N", 0.8333, 1.0, 0.3572], ["N", 0.6667, 0.1667, 0.3572], ["N", 0.8333, 0.5, 0.3572], ["N", 0.0, 0.8333, 0.3572], ["N", 1.0, 0.3333, 0.3572], ["H", 0.3333, 1.0, 0.3358], ["H", 0.1667, 0.1667, 0.3358], ["H", 0.3333, 0.5, 0.3358], ["H", 0.5, 0.8333, 0.3358], ["H", 0.6667, 0.6667, 0.3358], ["H", 0.6667, 0.1667, 0.3358], ["H", 0.8333, 0.5, 0.3358], ["H", 0.0, 0.8333, 0.3358], ["H", 1.0, 0.3333, 0.3358], ["Ga", 0.0085, 0.5019, 0.003], ["Ga", 0.1701, 0.8357, 0.0008], ["Ga", 0.0037, 0.9992, 0.9992], ["Ga", 0.1658, 0.3267, 0.0024], ["Ga", 0.3402, 0.666, 0.0019], ["Ga", 0.3432, 0.1731, 0.0009], ["Ga", 0.5064, 0.502, 0.0004], ["Ga", 0.6711, 0.8395, 0.9994], ["Ga", 0.5036, 0.001, 0.0003], ["Ga", 0.6758, 0.3383, 0.0011], ["Ga", 0.8379, 0.6694, 0.0005], ["Ga", 0.8354, 0.1675, 0.9988], ["N", 0.1748, 0.6719, 0.0138], ["N", 0.3376, 0.0022, 0.0132], ["N", 0.1706, 0.1622, 0.0134], ["N", 0.3355, 0.4951, 0.0142], ["N", 0.5039, 0.8355, 0.0139], ["N", 0.5088, 0.3373, 0.0142], ["N", 0.6727, 0.6732, 0.0132], ["N", 0.8387, 0.0029, 0.0126], ["N", 0.6699, 0.1682, 0.0131], ["N", 0.8417, 0.506, 0.0143], ["N", 0.0028, 0.8345, 0.0134], ["N", 0.0003, 0.3299, 0.0149], ["Ga", 0.168, 0.6678, 0.055], ["Ga", 0.3342, 0.0004, 0.0545], ["Ga", 0.167, 0.1655, 0.0547], ["Ga", 0.3338, 0.4991, 0.055], ["Ga", 0.5009, 0.8338, 0.0548], ["Ga", 0.5013, 0.3341, 0.0549], ["Ga", 0.6674, 0.6678, 0.0543], ["Ga", 0.834, 0.0005, 0.054], ["Ga", 0.6674, 0.167, 0.0544], ["Ga", 0.8341, 0.501, 0.0551], ["Ga", 0.0, 0.8335, 0.0546], ["Ga", 0.9994, 0.332, 0.0552], ["N", 0.0, 0.5, 0.0679], ["N", 0.1667, 0.8333, 0.0679], ["N", 0.0, 0.0, 0.0679], ["N", 0.1667, 0.3333, 0.0679], ["N", 0.3333, 0.6667, 0.0679], ["N", 0.3333, 0.1667, 0.0679], ["N", 0.5, 0.5, 0.0679], ["N", 0.6667, 0.8333, 0.0679], ["N", 0.5, 0.0, 0.0679], ["N", 0.6667, 0.3333, 0.0679], ["N", 0.8333, 0.6667, 0.0679], ["N", 0.8333, 0.1667, 0.0679], ["Ga", 0.0, 0.5, 0.109], ["Ga", 0.1667, 0.8333, 0.109], ["Ga", 0.0, 0.0, 0.109], ["Ga", 0.1667, 0.3333, 0.109], ["Ga", 0.3333, 0.6667, 0.109], ["Ga", 0.3333, 0.1667, 0.109], ["Ga", 0.5, 0.5, 0.109], ["Ga", 0.6667, 0.8333, 0.109], ["Ga", 0.5, 0.0, 0.109], ["Ga", 0.6667, 0.3333, 0.109], ["Ga", 0.8333, 0.6667, 0.109], ["Ga", 0.8333, 0.1667, 0.109], ["N", 0.1667, 0.6667, 0.1224], ["N", 0.3333, 1.0, 0.1224], ["N", 0.1667, 0.1667, 0.1224], ["N", 0.3333, 0.5, 0.1224], ["N", 0.5, 0.8333, 0.1224], ["N", 0.5, 0.3333, 0.1224], ["N", 0.6667, 0.6667, 0.1224], ["N", 0.8333, 1.0, 0.1224], ["N", 0.6667, 0.1667, 0.1224], ["N", 0.8333, 0.5, 0.1224], ["N", 0.0, 0.8333, 0.1224], ["N", 1.0, 0.3333, 0.1224], ["Ga", 0.1667, 0.6667, 0.1634], ["Ga", 0.3333, 1.0, 0.1634], ["Ga", 0.1667, 0.1667, 0.1634], ["Ga", 0.3333, 0.5, 0.1634], ["Ga", 0.5, 0.8333, 0.1634], ["Ga", 0.5, 0.3333, 0.1634], ["Ga", 0.6667, 0.6667, 0.1634], ["Ga", 0.8333, 1.0, 0.1634], ["Ga", 0.6667, 0.1667, 0.1634], ["Ga", 0.8333, 0.5, 0.1634], ["Ga", 0.0, 0.8333, 0.1634], ["Ga", 1.0, 0.3333, 0.1634], ["N", 0.0, 0.5, 0.1769], ["N", 0.1667, 0.8333, 0.1769], ["N", 0.0, 0.0, 0.1769], ["N", 0.1667, 0.3333, 0.1769], ["N", 0.3333, 0.6667, 0.1769], ["N", 0.3333, 0.1667, 0.1769], ["N", 0.5, 0.5, 0.1769], ["N", 0.6667, 0.8333, 0.1769], ["N", 0.5, 0.0, 0.1769], ["N", 0.6667, 0.3333, 0.1769], ["N", 0.8333, 0.6667, 0.1769], ["N", 0.8333, 0.1667, 0.1769], ["Ga", 0.0, 0.5, 0.2179], ["Ga", 0.1667, 0.8333, 0.2179], ["Ga", 0.0, 0.0, 0.2179], ["Ga", 0.1667, 0.3333, 0.2179], ["Ga", 0.3333, 0.6667, 0.2179], ["Ga", 0.3333, 0.1667, 0.2179], ["Ga", 0.5, 0.5, 0.2179], ["Ga", 0.6667, 0.8333, 0.2179], ["Ga", 0.5, 0.0, 0.2179], ["Ga", 0.6667, 0.3333, 0.2179], ["Ga", 0.8333, 0.6667, 0.2179], ["Ga", 0.8333, 0.1667, 0.2179], ["N", 0.1667, 0.6667, 0.2313], ["N", 0.3333, 1.0, 0.2313], ["N", 0.1667, 0.1667, 0.2313], ["N", 0.3333, 0.5, 0.2313], ["N", 0.5, 0.8333, 0.2313], ["N", 0.5, 0.3333, 0.2313], ["N", 0.6667, 0.6667, 0.2313], ["N", 0.8333, 1.0, 0.2313], ["N", 0.6667, 0.1667, 0.2313], ["N", 0.8333, 0.5, 0.2313], ["N", 0.0, 0.8333, 0.2313], ["N", 1.0, 0.3333, 0.2313], ["H", 0.3333, 1.0, 0.2527], ["H", 0.1667, 0.1667, 0.2527], ["H", 0.3333, 0.5, 0.2527], ["H", 0.5, 0.8333, 0.2527], ["H", 0.6667, 0.6667, 0.2527], ["H", 0.6667, 0.1667, 0.2527], ["H", 0.8333, 0.5, 0.2527], ["H", 0.0, 0.8333, 0.2527], ["H", 1.0, 0.3333, 0.2527], ["Ga", 0.3348, 0.7469, 0.8616], ["N", 0.8679, 0.4898, 0.7356], ["O", 0.1461, 0.305, 0.9632], ["O", 0.3288, 0.1612, 0.7634], ["Ga", 0.2028, 0.5078, 0.7501], ["Ga", 0.8546, 0.4994, 0.6437], ["O", 0.5777, 0.0709, 0.8347], ["N", 0.0352, 0.0491, 0.7876], ["Al", 0.4562, 0.8209, 0.7495], ["O", 0.0327, 0.4882, 0.9651], ["Al", 0.5362, 0.4182, 0.7073], ["O", 0.3029, 0.265, 0.8146], ["Ga", 0.5216, 0.6699, 0.9455], ["O", 0.3723, 0.3932, 0.7174], ["O", 0.3346, 0.7951, 0.6725], ["O", 0.6133, 0.4232, 0.9163], ["Ga", 0.4524, 0.1013, 0.7495], ["O", 0.6606, 0.1567, 0.6822], ["O", 0.9894, 0.1967, 0.6756], ["N", 0.7777, 0.5281, 0.8681], ["Al", 0.0107, 0.3428, 0.6488], ["Ga", 0.865, 0.3502, 0.9465], ["Al", 0.5226, 0.1829, 0.6907], ["Ga", 0.4329, 0.3487, 0.9383], ["Ga", 0.0002, 0.501, 0.7074], ["O", 0.5375, 0.7232, 0.7383], ["Ga", 0.3216, 0.507, 0.6394], ["N", 0.5185, 0.6671, 0.9077], ["O", 0.1657, 0.8658, 0.962], ["O", 0.263, 0.285, 0.6691], ["O", 0.7267, 0.3822, 0.963], ["O", 0.4954, 0.0003, 0.9606], ["O", 0.1317, 0.6953, 0.7119], ["N", 0.2742, 0.987, 0.8124], ["O", 0.4501, 0.4534, 0.6266], ["Ga", 0.0007, 0.8333, 0.6443], ["O", 0.7709, 0.2484, 0.8693], ["O", 0.9245, 0.4368, 0.9139], ["Ga", 0.1147, 0.752, 0.7505], ["O", 0.5315, 0.3339, 0.6743], ["Ga", 0.7346, 0.3419, 0.755], ["O", 0.6564, 0.5419, 0.7612], ["N", 0.3543, 0.679, 0.6259], ["N", 0.959, 0.8018, 0.7412], ["N", 0.6119, 0.1866, 0.7731], ["Ga", 0.9263, 0.2388, 0.879], ["Al", 0.5965, 0.1021, 0.8732], ["N", 0.5405, 0.5139, 0.9614], ["N", 0.4487, 0.5977, 0.8032], ["Ga", 0.8082, 0.9869, 0.645], ["Ga", 0.6614, 0.0152, 0.707], ["Ga", 0.323, 0.1722, 0.889], ["O", 0.3091, 0.5497, 0.8592], ["O", 0.2358, 0.9377, 0.7315], ["N", 0.8286, 0.1656, 0.9579], ["O", 0.8224, 0.1106, 0.7964], ["O", 0.1279, 0.3691, 0.813], ["Ga", 0.1993, 0.6744, 0.6451], ["O", 0.0494, 0.7832, 0.8527], ["Ga", 0.5045, 0.8357, 0.6474], ["Ga", 0.9862, 0.2024, 0.7151], ["N", 0.8509, 0.6587, 0.6333], ["Al", 0.4783, 0.6111, 0.8427], ["N", 0.6527, 0.8853, 0.6784], ["N", 0.9814, 0.9921, 0.6316], ["O", 0.9119, 0.4243, 0.673], ["Ga", 0.8471, 0.0167, 0.7666], ["O", 0.3587, 0.0403, 0.6818], ["Ga", 0.6559, 0.0102, 0.9395], ["Al", 0.0043, 0.8344, 0.9443], ["Al", 0.5959, 0.4142, 0.8778], ["O", 0.1573, 0.0382, 0.8722], ["O", 0.6599, 0.8459, 0.6251], ["Al", 0.3055, 0.8735, 0.7027], ["O", 0.0633, 0.9499, 0.6791], ["N", 0.4774, 0.9582, 0.7251], ["O", 0.7723, 0.8252, 0.7796], ["Al", 0.4089, 0.3097, 0.6484], ["Ga", 0.3676, 0.4954, 0.8927], ["N", 0.9736, 0.1442, 0.9051], ["Ga", 0.5958, 0.6595, 0.7733], ["Ga", 0.8019, 0.6226, 0.7351], ["N", 0.1082, 0.406, 0.7186], ["O", 0.3648, 0.9306, 0.8666], ["O", 0.1107, 0.1324, 0.724], ["O", 0.1755, 0.4849, 0.6662], ["Ga", 0.9998, 0.1671, 0.8135], ["O", 0.5309, 0.7859, 0.8531], ["N", 0.8179, 0.0777, 0.7318], ["O", 0.1511, 0.3421, 0.6251], ["Ga", 0.1789, 0.8734, 0.8849], ["Ga", 0.3617, 0.7201, 0.7994], ["Al", 0.265, 0.4312, 0.6922], ["O", 0.6703, 0.5962, 0.7054], ["O", 0.4293, 0.5714, 0.6789], ["Ga", 0.0965, 0.1213, 0.6605], ["Al", 0.9504, 0.8543, 0.7788], ["Ga", 0.679, 0.1671, 0.6423], ["O", 0.257, 0.3895, 0.7659], ["O", 0.6475, 0.8495, 0.9604], ["Al", 0.7041, 0.5167, 0.9462], ["N", 0.2268, 0.6899, 0.8263], ["O", 0.0334, 0.433, 0.8659], ["Al", 0.2991, 0.4068, 0.8022], ["Al", 0.2326, 0.1088, 0.7963], ["O", 0.9961, 0.9875, 0.959], ["O", 0.5175, 0.8855, 0.7843], ["N", 0.4961, 0.2134, 0.8702], ["O", 0.2022, 0.4875, 0.9132], ["Ga", 0.6389, 0.0756, 0.7993], ["N", 0.169, 0.8298, 0.6317], ["Ga", 0.4084, 0.0783, 0.839], ["O", 0.5122, 0.4988, 0.862], ["N", 0.3212, 0.3181, 0.908], ["O", 0.042, 0.7659, 0.7893], ["Ga", 0.9876, 0.0276, 0.8782], ["O", 0.0218, 0.5044, 0.6265], ["N", 0.8447, 0.1735, 0.6309], ["O", 0.3434, 0.1552, 0.6283], ["N", 0.2657, 0.6898, 0.7618], ["O", 0.6975, 0.3369, 0.6282], ["O", 0.821, 0.8489, 0.8764], ["N", 0.5097, 0.0047, 0.6301], ["O", 0.9335, 0.4564, 0.8186], ["Ga", 0.8831, 0.7164, 0.874], ["Ga", 0.3399, 0.9896, 0.6436], ["O", 0.2911, 0.016, 0.9128], ["Ga", 0.0779, 0.9494, 0.7175], ["O", 0.5405, 0.2677, 0.7235], ["Al", 0.0864, 0.5313, 0.8975], ["Ga", 0.5863, 0.7088, 0.6981], ["Ga", 0.1871, 0.4821, 0.9502], ["Ga", 0.2687, 0.2588, 0.7433], ["Ga", 0.8443, 0.4261, 0.8514], ["Ga", 0.9909, 0.1478, 0.9428], ["Ga", 0.342, 0.0114, 0.9476], ["Al", 0.1448, 0.8047, 0.8209], ["O", 0.3479, 0.6352, 0.9638], ["O", 0.8533, 0.6783, 0.9595], ["O", 0.1943, 0.7079, 0.8906], ["N", 0.6333, 0.9968, 0.9007], ["O", 0.0026, 0.8009, 0.9084], ["O", 0.3771, 0.186, 0.9622], ["Al", 0.0988, 0.4939, 0.8307], ["O", 0.9597, 0.1356, 0.8504], ["Ga", 0.6333, 0.8327, 0.8873]]}, "structure_after_r2scan": {"lattice_angstrom": [[9.567, 5.524, 0.0], [-9.567, 5.524, 0.0], [0.0, 0.0, 47.674]], "sites_fractional": [["Ga", 0.0028, 0.5006, 0.5867], ["Ga", 0.1626, 0.8305, 0.5899], ["Ga", 0.9966, 0.0023, 0.5905], ["Ga", 0.1618, 0.3329, 0.5868], ["Ga", 0.3369, 0.6713, 0.5865], ["Ga", 0.3326, 0.1642, 0.5881], ["Ga", 0.4952, 0.4958, 0.588], ["Ga", 0.6648, 0.8335, 0.5867], ["Ga", 0.5006, 0.9986, 0.5891], ["Ga", 0.6695, 0.3337, 0.588], ["Ga", 0.8326, 0.6654, 0.5925], ["Ga", 0.8334, 0.1672, 0.5897], ["N", 0.1669, 0.6688, 0.5745], ["N", 0.3312, 0.9971, 0.5757], ["N", 0.1661, 0.1657, 0.5758], ["N", 0.3319, 0.4996, 0.5742], ["N", 0.5011, 0.8365, 0.5733], ["N", 0.5006, 0.3314, 0.5755], ["N", 0.6652, 0.663, 0.5765], ["N", 0.8338, 0.002, 0.5748], ["N", 0.6661, 0.1662, 0.5752], ["N", 0.8342, 0.5021, 0.5755], ["N", 0.997, 0.8341, 0.5766], ["N", 0.9956, 0.3317, 0.5739], ["Ga", 0.1668, 0.6676, 0.5339], ["Ga", 0.333, 0.9989, 0.5345], ["Ga", 0.166, 0.1657, 0.5344], ["Ga", 0.3333, 0.5, 0.5337], ["Ga", 0.5004, 0.8344, 0.5333], ["Ga", 0.5003, 0.333, 0.5342], ["Ga", 0.6673, 0.666, 0.5348], ["Ga", 0.8342, 0.001, 0.5343], ["Ga", 0.6669, 0.1662, 0.5344], ["Ga", 0.8334, 0.5011, 0.5344], ["Ga", 0.9993, 0.8333, 0.5353], ["Ga", 0.9987, 0.3327, 0.5336], ["N", 0.0, 0.5, 0.5206], ["N", 0.1667, 0.8333, 0.5206], ["N", 0.0, 0.0, 0.5206], ["N", 0.1667, 0.3333, 0.5206], ["N", 0.3333, 0.6667, 0.5206], ["N", 0.3333, 0.1667, 0.5206], ["N", 0.5, 0.5, 0.5206], ["N", 0.6667, 0.8333, 0.5206], ["N", 0.5, 0.0, 0.5206], ["N", 0.6667, 0.3333, 0.5206], ["N", 0.8333, 0.6667, 0.5206], ["N", 0.8333, 0.1667, 0.5206], ["Ga", 0.0, 0.5, 0.4796], ["Ga", 0.1667, 0.8333, 0.4796], ["Ga", 0.0, 0.0, 0.4796], ["Ga", 0.1667, 0.3333, 0.4796], ["Ga", 0.3333, 0.6667, 0.4796], ["Ga", 0.3333, 0.1667, 0.4796], ["Ga", 0.5, 0.5, 0.4796], ["Ga", 0.6667, 0.8333, 0.4796], ["Ga", 0.5, 0.0, 0.4796], ["Ga", 0.6667, 0.3333, 0.4796], ["Ga", 0.8333, 0.6667, 0.4796], ["Ga", 0.8333, 0.1667, 0.4796], ["N", 0.1667, 0.6667, 0.4661], ["N", 0.3333, 1.0, 0.4661], ["N", 0.1667, 0.1667, 0.4661], ["N", 0.3333, 0.5, 0.4661], ["N", 0.5, 0.8333, 0.4661], ["N", 0.5, 0.3333, 0.4661], ["N", 0.6667, 0.6667, 0.4661], ["N", 0.8333, 1.0, 0.4661], ["N", 0.6667, 0.1667, 0.4661], ["N", 0.8333, 0.5, 0.4661], ["N", 0.0, 0.8333, 0.4661], ["N", 1.0, 0.3333, 0.4661], ["Ga", 0.1667, 0.6667, 0.4251], ["Ga", 0.3333, 1.0, 0.4251], ["Ga", 0.1667, 0.1667, 0.4251], ["Ga", 0.3333, 0.5, 0.4251], ["Ga", 0.5, 0.8333, 0.4251], ["Ga", 0.5, 0.3333, 0.4251], ["Ga", 0.6667, 0.6667, 0.4251], ["Ga", 0.8333, 1.0, 0.4251], ["Ga", 0.6667, 0.1667, 0.4251], ["Ga", 0.8333, 0.5, 0.4251], ["Ga", 0.0, 0.8333, 0.4251], ["Ga", 1.0, 0.3333, 0.4251], ["N", 0.0, 0.5, 0.4117], ["N", 0.1667, 0.8333, 0.4117], ["N", 0.0, 0.0, 0.4117], ["N", 0.1667, 0.3333, 0.4117], ["N", 0.3333, 0.6667, 0.4117], ["N", 0.3333, 0.1667, 0.4117], ["N", 0.5, 0.5, 0.4117], ["N", 0.6667, 0.8333, 0.4117], ["N", 0.5, 0.0, 0.4117], ["N", 0.6667, 0.3333, 0.4117], ["N", 0.8333, 0.6667, 0.4117], ["N", 0.8333, 0.1667, 0.4117], ["Ga", 0.0, 0.5, 0.3706], ["Ga", 0.1667, 0.8333, 0.3706], ["Ga", 0.0, 0.0, 0.3706], ["Ga", 0.1667, 0.3333, 0.3706], ["Ga", 0.3333, 0.6667, 0.3706], ["Ga", 0.3333, 0.1667, 0.3706], ["Ga", 0.5, 0.5, 0.3706], ["Ga", 0.6667, 0.8333, 0.3706], ["Ga", 0.5, 0.0, 0.3706], ["Ga", 0.6667, 0.3333, 0.3706], ["Ga", 0.8333, 0.6667, 0.3706], ["Ga", 0.8333, 0.1667, 0.3706], ["N", 0.1667, 0.6667, 0.3572], ["N", 0.3333, 1.0, 0.3572], ["N", 0.1667, 0.1667, 0.3572], ["N", 0.3333, 0.5, 0.3572], ["N", 0.5, 0.8333, 0.3572], ["N", 0.5, 0.3333, 0.3572], ["N", 0.6667, 0.6667, 0.3572], ["N", 0.8333, 1.0, 0.3572], ["N", 0.6667, 0.1667, 0.3572], ["N", 0.8333, 0.5, 0.3572], ["N", 0.0, 0.8333, 0.3572], ["N", 1.0, 0.3333, 0.3572], ["H", 0.3333, 1.0, 0.3358], ["H", 0.1667, 0.1667, 0.3358], ["H", 0.3333, 0.5, 0.3358], ["H", 0.5, 0.8333, 0.3358], ["H", 0.6667, 0.6667, 0.3358], ["H", 0.6667, 0.1667, 0.3358], ["H", 0.8333, 0.5, 0.3358], ["H", 0.0, 0.8333, 0.3358], ["H", 1.0, 0.3333, 0.3358], ["Ga", 0.004, 0.5003, 0.0022], ["Ga", 0.1657, 0.8342, 0.0003], ["Ga", 0.0, 0.9981, 0.9985], ["Ga", 0.1618, 0.3257, 0.0014], ["Ga", 0.336, 0.6643, 0.0011], ["Ga", 0.3396, 0.1719, 0.0001], ["Ga", 0.5026, 0.5007, 0.9997], ["Ga", 0.6672, 0.8378, 0.9985], ["Ga", 0.4994, 0.9995, 0.9996], ["Ga", 0.6715, 0.3368, 0.0005], ["Ga", 0.8341, 0.668, 0.9998], ["Ga", 0.8311, 0.1657, 0.9981], ["N", 0.1708, 0.6703, 0.0134], ["N", 0.3338, 0.0009, 0.013], ["N", 0.1674, 0.1616, 0.013], ["N", 0.3319, 0.4939, 0.0139], ["N", 0.5003, 0.8341, 0.0135], ["N", 0.5053, 0.336, 0.0139], ["N", 0.6693, 0.672, 0.0129], ["N", 0.8352, 0.0013, 0.0123], ["N", 0.6659, 0.1667, 0.0129], ["N", 0.838, 0.5047, 0.014], ["N", 0.999, 0.8333, 0.0132], ["N", 0.9967, 0.3289, 0.0145], ["Ga", 0.1676, 0.6676, 0.0545], ["Ga", 0.3339, 0.0003, 0.0542], ["Ga", 0.1666, 0.1655, 0.0542], ["Ga", 0.3334, 0.4988, 0.0546], ["Ga", 0.5005, 0.8338, 0.0543], ["Ga", 0.5009, 0.334, 0.0545], ["Ga", 0.6672, 0.6679, 0.054], ["Ga", 0.8336, 0.0003, 0.0536], ["Ga", 0.667, 0.1668, 0.054], ["Ga", 0.8338, 0.501, 0.0547], ["Ga", 0.9995, 0.8334, 0.0543], ["Ga", 0.999, 0.3319, 0.0548], ["N", 0.0, 0.5, 0.0679], ["N", 0.1667, 0.8333, 0.0679], ["N", 0.0, 0.0, 0.0679], ["N", 0.1667, 0.3333, 0.0679], ["N", 0.3333, 0.6667, 0.0679], ["N", 0.3333, 0.1667, 0.0679], ["N", 0.5, 0.5, 0.0679], ["N", 0.6667, 0.8333, 0.0679], ["N", 0.5, 0.0, 0.0679], ["N", 0.6667, 0.3333, 0.0679], ["N", 0.8333, 0.6667, 0.0679], ["N", 0.8333, 0.1667, 0.0679], ["Ga", 0.0, 0.5, 0.109], ["Ga", 0.1667, 0.8333, 0.109], ["Ga", 0.0, 0.0, 0.109], ["Ga", 0.1667, 0.3333, 0.109], ["Ga", 0.3333, 0.6667, 0.109], ["Ga", 0.3333, 0.1667, 0.109], ["Ga", 0.5, 0.5, 0.109], ["Ga", 0.6667, 0.8333, 0.109], ["Ga", 0.5, 0.0, 0.109], ["Ga", 0.6667, 0.3333, 0.109], ["Ga", 0.8333, 0.6667, 0.109], ["Ga", 0.8333, 0.1667, 0.109], ["N", 0.1667, 0.6667, 0.1224], ["N", 0.3333, 1.0, 0.1224], ["N", 0.1667, 0.1667, 0.1224], ["N", 0.3333, 0.5, 0.1224], ["N", 0.5, 0.8333, 0.1224], ["N", 0.5, 0.3333, 0.1224], ["N", 0.6667, 0.6667, 0.1224], ["N", 0.8333, 1.0, 0.1224], ["N", 0.6667, 0.1667, 0.1224], ["N", 0.8333, 0.5, 0.1224], ["N", 0.0, 0.8333, 0.1224], ["N", 1.0, 0.3333, 0.1224], ["Ga", 0.1667, 0.6667, 0.1634], ["Ga", 0.3333, 1.0, 0.1634], ["Ga", 0.1667, 0.1667, 0.1634], ["Ga", 0.3333, 0.5, 0.1634], ["Ga", 0.5, 0.8333, 0.1634], ["Ga", 0.5, 0.3333, 0.1634], ["Ga", 0.6667, 0.6667, 0.1634], ["Ga", 0.8333, 1.0, 0.1634], ["Ga", 0.6667, 0.1667, 0.1634], ["Ga", 0.8333, 0.5, 0.1634], ["Ga", 0.0, 0.8333, 0.1634], ["Ga", 1.0, 0.3333, 0.1634], ["N", 0.0, 0.5, 0.1769], ["N", 0.1667, 0.8333, 0.1769], ["N", 0.0, 0.0, 0.1769], ["N", 0.1667, 0.3333, 0.1769], ["N", 0.3333, 0.6667, 0.1769], ["N", 0.3333, 0.1667, 0.1769], ["N", 0.5, 0.5, 0.1769], ["N", 0.6667, 0.8333, 0.1769], ["N", 0.5, 0.0, 0.1769], ["N", 0.6667, 0.3333, 0.1769], ["N", 0.8333, 0.6667, 0.1769], ["N", 0.8333, 0.1667, 0.1769], ["Ga", 0.0, 0.5, 0.2179], ["Ga", 0.1667, 0.8333, 0.2179], ["Ga", 0.0, 0.0, 0.2179], ["Ga", 0.1667, 0.3333, 0.2179], ["Ga", 0.3333, 0.6667, 0.2179], ["Ga", 0.3333, 0.1667, 0.2179], ["Ga", 0.5, 0.5, 0.2179], ["Ga", 0.6667, 0.8333, 0.2179], ["Ga", 0.5, 0.0, 0.2179], ["Ga", 0.6667, 0.3333, 0.2179], ["Ga", 0.8333, 0.6667, 0.2179], ["Ga", 0.8333, 0.1667, 0.2179], ["N", 0.1667, 0.6667, 0.2313], ["N", 0.3333, 1.0, 0.2313], ["N", 0.1667, 0.1667, 0.2313], ["N", 0.3333, 0.5, 0.2313], ["N", 0.5, 0.8333, 0.2313], ["N", 0.5, 0.3333, 0.2313], ["N", 0.6667, 0.6667, 0.2313], ["N", 0.8333, 1.0, 0.2313], ["N", 0.6667, 0.1667, 0.2313], ["N", 0.8333, 0.5, 0.2313], ["N", 0.0, 0.8333, 0.2313], ["N", 1.0, 0.3333, 0.2313], ["H", 0.3333, 1.0, 0.2527], ["H", 0.1667, 0.1667, 0.2527], ["H", 0.3333, 0.5, 0.2527], ["H", 0.5, 0.8333, 0.2527], ["H", 0.6667, 0.6667, 0.2527], ["H", 0.6667, 0.1667, 0.2527], ["H", 0.8333, 0.5, 0.2527], ["H", 0.0, 0.8333, 0.2527], ["H", 1.0, 0.3333, 0.2527], ["Ga", 0.313, 0.7353, 0.8604], ["N", 0.8586, 0.4875, 0.7361], ["O", 0.1364, 0.3024, 0.9625], ["O", 0.3172, 0.1574, 0.7627], ["Ga", 0.1908, 0.5032, 0.7493], ["Ga", 0.8474, 0.4985, 0.6436], ["O", 0.5586, 0.0583, 0.8347], ["N", 0.0188, 0.0411, 0.7858], ["Al", 0.4425, 0.8182, 0.7489], ["O", 0.0227, 0.4852, 0.9641], ["Al", 0.5273, 0.4166, 0.7081], ["O", 0.2766, 0.2553, 0.8135], ["Ga", 0.5122, 0.6661, 0.9444], ["O", 0.3617, 0.3911, 0.7168], ["O", 0.3284, 0.7973, 0.6726], ["O", 0.604, 0.4202, 0.9157], ["Ga", 0.4477, 0.1045, 0.7502], ["O", 0.6501, 0.1546, 0.6819], ["O", 0.9814, 0.1948, 0.6748], ["N", 0.7603, 0.5217, 0.8663], ["Al", 0.0038, 0.343, 0.6485], ["Ga", 0.8547, 0.344, 0.946], ["Al", 0.5131, 0.1817, 0.691], ["Ga", 0.4246, 0.3455, 0.9374], ["Ga", 0.9883, 0.4966, 0.7074], ["O", 0.5235, 0.7203, 0.7371], ["Ga", 0.3173, 0.5083, 0.6398], ["N", 0.5041, 0.6619, 0.9068], ["O", 0.1571, 0.8618, 0.9616], ["O", 0.2547, 0.2856, 0.6682], ["O", 0.718, 0.3788, 0.9625], ["O", 0.4872, 0.9974, 0.9602], ["O", 0.1174, 0.691, 0.7102], ["N", 0.2601, 0.9806, 0.8108], ["O", 0.4437, 0.452, 0.6262], ["Ga", 0.9952, 0.8335, 0.6442], ["O", 0.7566, 0.2404, 0.8673], ["O", 0.909, 0.4207, 0.9125], ["Ga", 0.0994, 0.7455, 0.7494], ["O", 0.5227, 0.333, 0.6746], ["Ga", 0.7314, 0.3444, 0.7578], ["O", 0.6346, 0.5321, 0.7586], ["N", 0.3488, 0.6798, 0.6259], ["N", 0.9435, 0.7959, 0.7401], ["N", 0.6037, 0.187, 0.7744], ["Ga", 0.9123, 0.2326, 0.8779], ["Al", 0.5837, 0.0984, 0.8727], ["N", 0.5328, 0.5112, 0.9606], ["N", 0.4314, 0.591, 0.8022], ["Ga", 0.8034, 0.9889, 0.6449], ["Ga", 0.6493, 0.012, 0.7068], ["Ga", 0.3087, 0.1645, 0.8889], ["O", 0.2937, 0.5428, 0.8586], ["O", 0.2197, 0.931, 0.7307], ["N", 0.8196, 0.1605, 0.9575], ["O", 0.8072, 0.1019, 0.7958], ["O", 0.1065, 0.3642, 0.8103], ["Ga", 0.1937, 0.6736, 0.6457], ["O", 0.0302, 0.7768, 0.8513], ["Ga", 0.499, 0.8362, 0.6473], ["Ga", 0.9755, 0.1986, 0.7146], ["N", 0.847, 0.6588, 0.6328], ["Al", 0.4622, 0.605, 0.842], ["N", 0.6445, 0.8842, 0.6779], ["N", 0.9767, 0.993, 0.6312], ["O", 0.9023, 0.4216, 0.6727], ["Ga", 0.8329, 0.0101, 0.7658], ["O", 0.3494, 0.0403, 0.6814], ["Ga", 0.6468, 0.0058, 0.9385], ["Al", 0.996, 0.8319, 0.9434], ["Al", 0.58, 0.4075, 0.877], ["O", 0.1431, 0.032, 0.8716], ["O", 0.6562, 0.8494, 0.6246], ["Al", 0.2948, 0.8737, 0.7026], ["O", 0.0533, 0.9463, 0.6787], ["N", 0.467, 0.9599, 0.7251], ["O", 0.7558, 0.816, 0.7782], ["Al", 0.4023, 0.3091, 0.6484], ["Ga", 0.3542, 0.4892, 0.892], ["N", 0.9591, 0.1375, 0.9041], ["Ga", 0.5785, 0.6518, 0.7724], ["Ga", 0.7885, 0.6173, 0.7344], ["N", 0.0969, 0.4021, 0.7177], ["O", 0.3384, 0.9175, 0.8651], ["O", 0.1015, 0.1302, 0.7225], ["O", 0.167, 0.4863, 0.6658], ["Ga", 0.9867, 0.16, 0.8123], ["O", 0.5126, 0.7795, 0.8522], ["N", 0.8071, 0.0732, 0.7309], ["O", 0.146, 0.3457, 0.6247], ["Ga", 0.1602, 0.8647, 0.884], ["Ga", 0.3446, 0.7138, 0.7985], ["Al", 0.2548, 0.4297, 0.692], ["O", 0.6612, 0.5944, 0.704], ["O", 0.4186, 0.5702, 0.6782], ["Ga", 0.0898, 0.1192, 0.6607], ["Al", 0.934, 0.8463, 0.7776], ["Ga", 0.6725, 0.1674, 0.6424], ["O", 0.2447, 0.3851, 0.7648], ["O", 0.6396, 0.8455, 0.9597], ["Al", 0.696, 0.5136, 0.9454], ["N", 0.2056, 0.6803, 0.8247], ["O", 0.0158, 0.4279, 0.8636], ["Al", 0.2795, 0.4007, 0.8015], ["Al", 0.216, 0.101, 0.7952], ["O", 0.9889, 0.9846, 0.9584], ["O", 0.502, 0.8807, 0.7837], ["N", 0.4808, 0.206, 0.8694], ["O", 0.1871, 0.48, 0.9121], ["Ga", 0.6249, 0.0682, 0.7996], ["N", 0.1637, 0.8291, 0.6313], ["Ga", 0.3899, 0.0676, 0.8386], ["O", 0.4962, 0.4914, 0.861], ["N", 0.3096, 0.3126, 0.9076], ["O", 0.0259, 0.7589, 0.7881], ["Ga", 0.9724, 0.0204, 0.8773], ["O", 0.0138, 0.5031, 0.6262], ["N", 0.838, 0.174, 0.6304], ["O", 0.3399, 0.1555, 0.628], ["N", 0.2524, 0.6857, 0.7603], ["O", 0.6918, 0.3367, 0.6277], ["O", 0.8042, 0.8428, 0.875], ["N", 0.5043, 0.0044, 0.6298], ["O", 0.9053, 0.4431, 0.8161], ["Ga", 0.8647, 0.7092, 0.8727], ["Ga", 0.3342, 0.9881, 0.6436], ["O", 0.275, 0.0076, 0.9125], ["Ga", 0.0649, 0.9452, 0.7173], ["O", 0.5302, 0.2655, 0.7236], ["Al", 0.0696, 0.5206, 0.8959], ["Ga", 0.5764, 0.7067, 0.6976], ["Ga", 0.177, 0.4795, 0.949], ["Ga", 0.2579, 0.2552, 0.7426], ["Ga", 0.8248, 0.4171, 0.8501], ["Ga", 0.9819, 0.1445, 0.9416], ["Ga", 0.3333, 0.0074, 0.9468], ["Al", 0.1284, 0.8, 0.82], ["O", 0.3381, 0.6305, 0.9631], ["O", 0.8457, 0.6755, 0.9591], ["O", 0.173, 0.6972, 0.8895], ["N", 0.6157, 0.9912, 0.9], ["O", 0.9864, 0.7944, 0.9077], ["O", 0.3706, 0.1828, 0.9615], ["Al", 0.0726, 0.4856, 0.8278], ["O", 0.9489, 0.131, 0.8493], ["Ga", 0.6159, 0.8274, 0.8863]]}, "definitions": "The barrier for holes is the channel's valence edge less the insulator's, and that for electrons is the insulator's conduction edge less the channel's. By our own rule, the glass's valence edge passes over one filled level for every 20 anions, which in oxides usually puts it 0.2 to 0.7 eV under the highest, and with nitrogen can put it further. Its conduction edge passes over up to as many empty levels that are spread over fewer than ten atoms.", "run_times": ["r²SCAN and HSE06 on the channel's crystal (4 atoms): 11 s on 16 vCPUs (Intel Xeon).", "melt, quench and vibrations of the glass with PET-MAD, 6 runs (129 atoms): 3,050 to 4,004 s each on 4 vCPUs (AMD EPYC).", "r²SCAN relaxation of the glass in the DFT code, 6 runs (129 atoms): 147 to 541 s each on 16 vCPUs (AMD EPYC, Intel Xeon).", "levels of the glass in the DFT code, once with HSE06 and twice with dielectric-dependent PBE0, 6 runs (129 atoms): 323 to 1,130 s each on 16 vCPUs (AMD EPYC, Intel Xeon).", "melt and quench of the insulator on the channel with PET-MAD, 10 runs (314 atoms): 800 to 1,915 s each on 16 vCPUs (AMD EPYC, Intel Xeon).", "r²SCAN relaxation of the stack in the DFT code, 10 runs (404 atoms): 433 to 1,512 s each on 16 vCPUs (Intel Xeon)."]}